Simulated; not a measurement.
{"series": "On bare CaO(100), one Ca atom takes one OCH₃ after another", "what_changes": "their number", "about": "These values are gathered from the members' own records, and the series may have further members that aren't given here. A pair of members is compared in the methods that have both. The methods disagree on it if two put it in opposite orders, each by more than any stated margin, and it's otherwise too close to tell if one is within that margin. Signs are counted likewise. A percentage is null where the mean size is within the margin. Agreement between methods doesn't show that they're right.", "quantities": [{"quantity": "the energy to take up the last ligand from its acid, in eV", "methods_and_checks": ["A model of a step in thermal atomic layer etching. Materials and reagents are varied systematically, so this pair needn't be a known or workable etch. Each value is the energy of its equation's right side less the left, so a large positive one is a very unfavourable step. What isn't in square brackets is a gas. Each gas is the one written molecule, though some would condense or form dimers, as those of Al and Ga do strongly. Plane-wave PAW DFT, with no zero-point terms. Learned potentials proposed the structures, r²SCAN+rVV10 converged them, and any other method is a single point on those. RPBE has no dispersion term, so can put a state that dispersion binds, as it does a large adsorbed molecule, far too high. This sort missed our check against whether acetylacetone etches oxide powders continuously, a little or not at all, which tests only an order. Over 9 cases, the energy of an atom's whole removal from one flat face in r²SCAN+rVV10 put 7 of 20 like pairs (35%) in the measured order, where the mark was 75% and chance gives 50%. So these energies alone don't tell which oxides an acid etches. No other acid was tested. Split afterwards, 4 of 6 pairs of one valence were right, but only 3 of the other 14. The likely reason is that these energies lack the entropy of the gas that is used up, and so favour a metal that takes more ligands. With two or more ligands on the atom, one search alone can miss a far lower form. "], "members": [{"member": "1", "note": "[surface] + CH₃OH → [Ca with 1 OCH₃, 1 H].", "r²SCAN+rVV10": -1.12, "HSE06-D3(BJ)": -1.18, "rev-vdW-DF2": -0.98, "RPBE": -0.57, "ωB97M-V": -1.04}, {"member": "2", "note": "[Ca with 1 OCH₃, 1 H] + CH₃OH → [Ca with 2 OCH₃, 2 H].", "r²SCAN+rVV10": -1.19, "HSE06-D3(BJ)": -1.23, "rev-vdW-DF2": -1.04, "RPBE": -0.55, "ωB97M-V": -1.11}], "agreement": {"margin": 0.03, "all methods but RPBE": {"on_each_member's_sign": {"agree": 2, "disagree": 0}, "on_each_pair's_order": {"agree": 1, "disagree": 0}}, "all methods": {"on_each_member's_sign": {"agree": 2, "disagree": 0}, "on_each_pair's_order": {"agree": 0, "disagree": 0, "too_close_to_tell": 1}}, "HSE06-D3(BJ) against r²SCAN+rVV10": {"on_each_member's_sign": {"agree": 2, "disagree": 0}, "on_each_pair's_order": {"agree": 1, "disagree": 0}, "mean_difference": -0.05, "mean_absolute_difference_as_percent_of_the_mean_size": 4.3, "mean_absolute_difference_in_changes_between_members_as_percent_of_their_mean_size": 28.6}, "rev-vdW-DF2 against r²SCAN+rVV10": {"on_each_member's_sign": {"agree": 2, "disagree": 0}, "on_each_pair's_order": {"agree": 1, "disagree": 0}, "mean_difference": 0.145, "mean_absolute_difference_as_percent_of_the_mean_size": 12.6, "mean_absolute_difference_in_changes_between_members_as_percent_of_their_mean_size": 14.3}, "ωB97M-V against r²SCAN+rVV10": {"on_each_member's_sign": {"agree": 2, "disagree": 0}, "on_each_pair's_order": {"agree": 1, "disagree": 0}, "mean_difference": 0.08, "mean_absolute_difference_as_percent_of_the_mean_size": 6.9, "mean_absolute_difference_in_changes_between_members_as_percent_of_their_mean_size": 0.0}, "RPBE against r²SCAN+rVV10": {"on_each_member's_sign": {"agree": 2, "disagree": 0}, "on_each_pair's_order": {"agree": 0, "disagree": 0, "too_close_to_tell": 1}, "mean_difference": 0.595, "mean_absolute_difference_as_percent_of_the_mean_size": 51.5, "mean_absolute_difference_in_changes_between_members_as_percent_of_their_mean_size": 128.6}}}]}